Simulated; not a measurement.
{"formula": "Pd3CuAs", "space_group": "P2_1/m", "property": "optical response and colour of a metal", "method": {"name": "r²SCAN", "program": "dft", "known_error": "In our tests on 21 metals, its reflectance near 633 nm missed the measured one by 4 percentage points in the median, but by 19 to 28 in copper, TiN and AuAl₂, and in an earlier test by 38 in VN."}, "notes": ["The spectrum is that of independent particles, without local fields or spin–orbit coupling. The free electrons' damping isn't calculated, but taken as 0.1 eV. The transitions between bands are smeared by 0.1 eV, and their lifetimes, which would smooth peaks and dips, are left out.", "A reflectance is a flat surface's at normal incidence, and the colour is that of its mirror reflection in daylight. They and ε are means over polarisations. The film is free-standing and has that mean ε, and the sunlight is AM1.5G. The sphere is far smaller than the wavelength, and a value for a range is a mean over photon energy.", "r²SCAN puts the filled d bands of Cu too high, so any transitions from them begin too low, in a true metal by some tenths of an eV.", "The lowest plasmon is taken as the first energy at which ε₁ rises through zero with an ε₂ under 2, or under 5 if that zero is sharp."], "structure": {"cell": {"a": 5.428, "b": 4.192, "c": 6.682, "beta": 106.43}, "sites": [["Pd", "2e", 0.1766, 0.25, 0.0328], ["Pd", "2e", 0.3292, 0.25, 0.4683], ["Pd", "2e", 0.7803, 0.25, 0.2774], ["Cu", "2e", 0.5406, 0.25, 0.8706], ["As", "2e", 0.874, 0.25, 0.689]], "relaxed_in": "r²SCAN", "starting_structure": "a calculated one from the Alexandria database"}, "values": {"unscreened_plasma_energy_of_free_electrons_eV": 4.01, "least_unscreened_plasma_energy_over_polarisations_eV": 3.3, "polarisation_of_plasmon_and_onset": "in the direction in which the crystal conducts best", "lowest_plasmon_eV": null, "interband_onset_eV": null, "reflectance_percent": {"450 nm": 54, "550 nm": 57, "633 nm": 58, "650 nm": 59}, "permittivity_at_633_nm": {"ε1": -4.8, "ε2": 19}, "interband_ε2": {"0.5 eV": 67, "0.75 eV": 52, "1 eV": 47, "1.25 eV": 32, "1.5 eV": 27, "2 eV": 18, "3 eV": 11, "5 eV": 6.8}, "plasmonic_quality_−ε1/ε2_at_633_nm": 0.25, "colour_CIELAB": {"L*": 80, "a*": 0, "b*": 3, "C*": 3}, "sunlight_absorbed_by_an_opaque_piece_percent": 38, "daylight_through_a_10_nm_film_percent": 25, "width_of_hyperbolic_range_eV": 0.0, "absorption_of_a_small_sphere_in_water_um2_per_um3": {"400 to 700 nm": 18, "700 to 1350 nm": 4.6}, "mean_interband_ε2_from_800_to_2500_nm": 43}, "ground_state": {"method": "r²SCAN", "program": "dft", "energy_above_hull_meV_per_atom": 65, "magnetic_order": "none"}, "notes_on_the_results": {"notes": ["The free electrons' plasma energy is 4.01 eV (4.6 along b, 4.0 at 52° from c and 3.3 at 36° from a). The plasmon is given for light polarised in the direction in which the crystal conducts best. That polarisation's ε₁ first rises through zero at 5.28 eV, but with an ε₂ of 6.0 that is too damped to count as a plasmon. That polarisation has no plasmon up to 24 eV.", "For light polarised in the direction in which the crystal conducts best, the ε₂ of the transitions between bands is already over 1 at 0.3 eV, the lowest energy that is looked at, so no onset is given.", "At 633 nm, depending on the polarisation, the reflectance runs from 54 to 62%, a contrast of 8 points.", "The absorption of a small sphere of it in water has no strong, clear peak between 0.5 and 5 eV, but rises to 61 μm² per μm³ by 5 eV. The sphere's plasmon needs ε₁ near −3.5 and a small ε₂.", "From 4.20 eV to 6.36 eV, ε₁ is negative for one polarisation and positive for another, and that is the widest of several such stretches. But to count as hyperbolic it has to be larger in size than ε₂ in both, and no such range is 0.05 eV wide. Within that stretch it comes nearest at 6.07 eV, where ε is −0.59 + 6.4i at 28° from c and 0.54 + 5.8i along b."]}, "run_times": {"this_property": ["r²SCAN single point with independent-particle optics (10 atoms, 420 k-points, 210-point k-mesh for the optics, 166 bands, k·p interpolation between the k-points): 33 s on 16 vCPUs (AMD EPYC)."]}}